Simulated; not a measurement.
{"formula": "Ba3Fe2MoO9", "space_group": "P-3m1", "property": "magnetocrystalline anisotropy and orbital moments", "method": {"name": "r²SCAN with spin–orbit coupling, in the projected form, by second variation", "program": "dft", "known_error": "On insulators with first-row d³ or high-spin d⁵ ions in our tests, it missed the measured anisotropy by up to 0.35 meV per magnetic atom. On eight of those in the DFT code, second variation missed by up to 0.13 meV, which was half of that crystal's measured value, and gave the wrong sign for one with a tiny anisotropy. r²SCAN has no unique form for spins that can tilt. On 60 random magnets with small cells, in the DFT code but with older PAW data and coarser k-meshes, the spin–orbit part in its multicollinear form, which we trust less, differed from the projected form's by a median of 21%, and had the other sign for 6. In the projected form, second variation came within 10% of self-consistent runs for 56 of the 58 of those that had both."}, "notes": ["The anisotropy is for 0 K, and includes the dipolar energy. We haven't tested the orbital moments against measurements.", "An element's sites are numbered as they come in the structure.", "The remaining notes are on the crystal's structure and ground state.", "In our tests on oxides, the gap in r²SCAN with a U missed measured ones by 0.5 eV on average, and was about as often too wide as too narrow.", "r²SCAN+U can choose the wrong magnetic order, or give one to a crystal that really has none."], "caution": "Some of these results are doubtful; see the notes after them.", "values": {"anisotropy_constant_MJ_per_m3": 0.055, "anisotropy_energy_meV_per_magnetic_atom": 0.034, "easy_axis": "c", "direction_is_clear_of_the_known_error": false, "orbital_moments_μB": {"spins along c": {"Fe": 0.02}, "spins along a": {"Fe": 0.019}}}, "structure": {"cell": {"a": 5.706, "c": 7.012}, "sites": [["Ba", "1a", 0, 0, 0], ["Ba", "2d", "1/3", "2/3", 0.3296], ["Fe", "2d", "1/3", "2/3", 0.8525], ["Mo", "1b", 0, 0, 0.5], ["O", "3e", 0.5, 0, 0], ["O", "6i", 0.1598, 0.8402, 0.658]], "relaxed_in": "r²SCAN+U (U = 2.5 eV on Fe and 2.7 eV on Mo)", "starting_structure": "a calculated one from the Alexandria database"}, "ground_state": {"method": "r²SCAN+U", "program": "dft", "energy_above_hull_meV_per_atom": 0, "magnetic_order": "antiferromagnetic"}, "notes_on_the_results": {"notes": ["In the calculated order, spins are opposed in all of the Fe–Fe pairs at 3.89 Å. The real crystal's pattern can be another.", "Spin–orbit coupling is added to the collinear state by second variation. In r²SCAN the spin moments within atomic spheres are Fe ±3.74, O2 ±0.05 μB. This calculation leaves out the U, so its moments and gap differ from the ground state's. Without spin–orbit coupling, and on a rough k-mesh, the gap is about 2.0 eV.", "The easy axis comes out as c. Spins at right angles to it, along a, cost 0.0337 meV per magnetic atom more, so K = 0.055 MJ/m³, to within about 0.003 from the k-points and their smearing. K is less than semilocal functionals usually miss by in an insulator, so which direction is easier isn't settled.", "In meV per magnetic atom, the energy along a less that along c is made of +0.046 from spin–orbit coupling in second variation and −0.012 from the dipolar fields between the atoms (without a sample's shape). Half the change in each element's spin–orbit energy is Ba +0.005, Fe +0.031, Mo +0.002, O +0.007. That splits what two elements cause together equally between them, and would add up to the first part if second order were exact.", "Orbital moments are means over a site's atoms, projected on orthogonalised (Löwdin) atomic orbitals, in second variation, and positive where parallel to the atom's spin.", "The dipolar part is summed over the spin density of the run without spin–orbit coupling. It leaves out each atom's field on itself, taking an atom to be all the points that lie nearest to it. With touching spheres as the atoms, it would be −0.010 meV per magnetic atom, in place of −0.012.", "In its projected form, r²SCAN sees the spin density only along the direction that is being tested, so a tilt of the spins away from that direction has no exchange field.", "The finest k-mesh has 512 points, with a smearing of 0.05 eV. The directions are compared by their free energies at that smearing. The PAW data and the cutoff, of 594 eV, are the defaults of the DFT code."]}, "run_times": {"this_property": ["r²SCAN single point (15 atoms, 4×4×4 k-mesh, spin-polarised): 23 s on 4 vCPUs (Intel Xeon).", "NumPy and SciPy, dipolar sum over the spin density: 15 s on 4 vCPUs (Intel Xeon).", "r²SCAN single point with force-theorem magnetic anisotropy, continued from the converged state (15 atoms, 4×4×4 k-mesh, 8×8×8 k-mesh for the non-self-consistent bands, spin-polarised): 3.4 min on 4 vCPUs (Intel Xeon).", "Together these used 16 vCPU-minutes."]}}